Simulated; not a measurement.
{"material": "GaN with Nd on 4.17% of the cation sites, stress-free", "series": ["GaN with 2 X on cation sites, in a cell of 48 formula units, stress-free: the element X changes", "GaN with n Nd on cation sites, in a cell of 48 formula units, stress-free: the number n changes"], "method": "Plane-wave PAW DFT in our DFT code, with static nuclei, in a neutral periodic cell of 48 formula units, Ga46Nd2N48. Structures were searched with the learned potential PET-MAD, which also proposed the steps, and relaxed on r²SCAN+rVV10's forces at the k-point (¼, ¼, ¼). Values in r²SCAN, PBEsol and LDA are each relaxed again in that functional, on its own lattice, and HSE06's are single points on the r²SCAN+rVV10 structures. Energies, gaps and charges are taken on four k-points that include Γ, after a search for lower electronic states, which also tries spin in the main method, and in the others if the gap is narrow. A gap is between the last filled and the first empty level there, a defect's included. The smooth cutoff is centred at 570 eV, or 510 eV in HSE06. The cell's size and c/a are free, and it keeps its hexagonal shape. The cations are in one fixed quasi-random arrangement. The 4f shell of Nd is held in the core. Coordinations are Hoppe's effective ones, with their weighted bond lengths. The dopants' and vacancies' sites aren't searched again in the reversed state, so it can differ in energy. Uniform reversal is a climbing elastic band on which the columns of atoms along c are held in step. The atoms are otherwise free. A barrier is its top over the starting state. That top wasn't tested for a second unstable direction, so a lower way may lie beside it. The polarisation is half the charge that a reversal moves along c, by Berry phases. Those phases, and the images' and the reversed state's energies, are at (¼, ¼, ¼). The steepest slope is the field along c at which the band's own path would run downhill throughout. Nothing is relaxed in a field, so it only estimates the intrinsic coercive field. Real films switch by nuclei and moving walls, at lower fields. The free path holds no atoms, and its barrier depends on the cell's size. It was searched with PET-MAD, on which its way between the saddles rests. The other methods have only the saddle that is highest in the main one.", "known_errors": ["The checks against measurements give mean differences, for r²SCAN+rVV10 unless another method is named. Our marks were set beforehand. A value's is in brackets, and changes between compositions or stresses have to be within 50% of their size, with 80% going the right way.", "The polarisation, against the remanent one of AlScN, AlBN, AlYN, AlGdN, GaScN and ZnMgO films: 7% off on 15 values (mark 10%); the changes are 37% off; 6 of 6 go the right way. This met our marks.", "The steepest slope of a uniform reversal's energy against its polarisation, in stress-free cells, against alloy films' coercive fields: 4.0 times as large on 9 values (mark 50%). This missed our marks. In clamped AlScN it's 6 times. Films switch by nuclei and moving walls.", "That slope's relative changes, against those of coercive fields: the changes are 39% off; 12 of 14 go the right way. This met our marks.", "Barriers have no measured values. Other dopants weren't checked, nor the effects of vacancies.", "VASP's r²SCAN+rVV10 differs by 1% on 6 barriers (of 228 meV per formula unit on average).", "In undoped crystals, on 24 barriers (of 409 meV per formula unit on average), the differences from the RPA are 3% for r²SCAN+rVV10, 4% for r²SCAN, 8% for PBEsol, 4% for LDA and 2% for HSE06.", "The free path is searched twice, the second time harder, and the lower sound one is kept. ", "Our DFT code warns that the Berry phases' mesh is coarse, but 2×2×4 k-points changed 7 polarisations by 0.2% at most.", "Another quasi-random arrangement of the dopants changed 12 uniform barriers by 4% on average, and 19 meV per formula unit at most."], "starting_state": {"r²SCAN+rVV10": {"a_A": 3.207, "c_A": 5.212, "c_over_a": 1.625, "mean_u": 0.3773, "least_and_most_buckling_of_a_column_A": [0.46, 0.68], "volume_per_cation_site_A3": 23.22, "by_element": {"Ga": {"coordination": 4.0, "bond_A": 1.949, "bader_charge_e": 1.66}, "Nd": {"coordination": 4.0, "bond_A": 2.27, "bader_charge_e": 1.89}, "N": {"coordination": 3.9, "bond_A": 1.952, "bader_charge_e": -1.67}}}, "gap_eV": {"r²SCAN+rVV10": 2.34, "HSE06": 3.21}}, "uniform_reversal": {"by the layered hexagonal structure": {"motion": "Each buckled layer flattens, and buckles the other way.", "barrier_meV_per_formula_unit": {"r²SCAN+rVV10": 464.8, "r²SCAN": 469.8, "PBEsol": 438.8, "LDA": 456.8, "HSE06": 464.3}, "polarisation_uC_per_cm2": {"r²SCAN+rVV10": 131.0, "r²SCAN": 130.4, "PBEsol": 130.6, "LDA": 133.3}, "steepest_slope_as_a_field_there_and_back_MV_per_cm": {"r²SCAN+rVV10": [38.9, 38.9], "r²SCAN": [37.3, 37.4], "PBEsol": [37.5, 37.5], "LDA": [39.3, 39.3]}, "reversed_state's_energy_meV_per_formula_unit": {"r²SCAN+rVV10": 0.0, "r²SCAN": 0.0, "PBEsol": 0.0, "LDA": 0.0}, "r²SCAN+rVV10": {"anions'_mean_travel_against_the_cations_A": 1.279, "effective_charge_of_an_anion_over_that_travel_e": -2.97, "images": {"charge_switched_uC_per_cm2": [0.0, 6.2, 17.1, 35.5, 62.4, 95.1, 131.0, 166.8, 199.6, 226.5, 244.9, 255.7, 262.0], "energy_meV_per_formula_unit": [0.0, 21.9, 83.2, 179.9, 306.0, 419.7, 465.4, 419.9, 306.2, 179.8, 83.1, 22.0, 0.0], "largest_force_left_eV_per_A": 0.04}}, "top": {"r²SCAN+rVV10": {"a_A": 3.337, "c_A": 4.739, "c_over_a": 1.42, "mean_u": 0.5, "least_and_most_buckling_of_a_column_A": [0.0, 0.0], "volume_per_cation_site_A3": 22.85, "by_element": {"Ga": {"coordination": 3.5, "bond_A": 1.943, "bader_charge_e": 1.69}, "Nd": {"coordination": 4.4, "bond_A": 2.278, "bader_charge_e": 1.88}, "N": {"coordination": 3.4, "bond_A": 1.945, "bader_charge_e": -1.7}}}, "gap_eV": {"r²SCAN+rVV10": 1.76, "HSE06": 2.57}}}}, "lowest_free_path_found": {"search": "PET-MAD relaxed 10 paths, towards 1 reversed state. The one that was kept, by its r²SCAN+rVV10 top, began as the route by the layered hexagonal structure, taken by single columns. It has 21 high summits in PET-MAD, of which r²SCAN+rVV10 refined 3.", "barrier_meV_per_formula_unit": {"r²SCAN+rVV10": 109.9, "r²SCAN": 103.7, "PBEsol": 103.1, "LDA": 110.4, "HSE06": 100.0}, "r²SCAN+rVV10": {"barrier_eV_per_cell": 5.28, "barrier_over_the_lowest_uniform_one": 0.24, "columns_at_the_top": {"under a fifth of the way": 7, "on their way": 1, "over four fifths of the way": 16}}, "top": {"r²SCAN+rVV10": {"a_A": 3.22, "c_A": 5.299, "c_over_a": 1.646, "mean_u": 0.5476, "least_and_most_buckling_of_a_column_A": [-0.72, 0.72], "volume_per_cation_site_A3": 23.79, "by_element": {"Ga": {"coordination": 3.9, "bond_A": 1.945, "bader_charge_e": 1.66}, "Nd": {"coordination": 4.0, "bond_A": 2.286, "bader_charge_e": 1.9}, "N": {"coordination": 3.8, "bond_A": 1.948, "bader_charge_e": -1.67}}}, "gap_eV": {"r²SCAN+rVV10": 2.12, "HSE06": 2.98}}}, "changes": {"from": "GaN, stress-free", "the barrier to uniform reversal by the layered hexagonal structure, in meV per formula unit": {"r²SCAN+rVV10": -25.4, "r²SCAN": -25.6, "PBEsol": -29.3, "LDA": -30.2, "HSE06": -25.4, "methods_agree_on_the_sign": "yes"}, "the barrier on the lowest free path found, in meV per formula unit": {"r²SCAN+rVV10": -16.3, "r²SCAN": -16.3, "PBEsol": -15.4, "LDA": -16.2, "HSE06": -16.4, "methods_agree_on_the_sign": "yes"}, "the polarisation that reverses by the layered hexagonal structure, in μC/cm²": {"r²SCAN+rVV10": -3.2, "r²SCAN": -3.1, "PBEsol": -3.1, "LDA": -3.3, "methods_agree_on_the_sign": "yes"}}, "r²SCAN+rVV10_structure_at_the_top_by_the_layered_hexagonal_structure": {"cell_A": [[10.011, 0.0, 0.0], [0.0, 11.56, 0.0], [0.0, 0.0, 9.478]], "fractional_positions": {"Ga": "0.0005 0.0015 0.9674; 0.1650 0.2535 0.9673; 0.0042 0.1676 0.2174; 0.1659 0.4202 0.2180; 0.9966 0.0003 0.4708; 0.1633 0.2594 0.4713; 0.0011 0.1670 0.7211; 0.1658 0.4187 0.7205; 0.9989 0.4996 0.9675; 0.1658 0.7471 0.9663; 0.0034 0.6663 0.2178; 0.1630 0.9128 0.2095; 0.9958 0.4991 0.4713; 0.1609 0.7425 0.4718; 0.9995 0.6651 0.7213; 0.1634 0.9141 0.7275; 0.3314 0.0013 0.9673; 0.5007 0.2504 0.9675; 0.3295 0.1713 0.2104; 0.4972 0.4099 0.2176; 0.5028 0.2567 0.4710; 0.3323 0.1715 0.7273; 0.4993 0.4163 0.7211; 0.3334 0.4998 0.9671; 0.4972 0.7498 0.9591; 0.3282 0.6666 0.2178; 0.4978 0.9214 0.2077; 0.3336 0.5004 0.4717; 0.5021 0.7453 0.4810; 0.3316 0.6654 0.7209; 0.5028 0.9169 0.7295; 0.6684 0.0012 0.9677; 0.8342 0.2480 0.9682; 0.6664 0.1662 0.2170; 0.8367 0.4072 0.2174; 0.6718 0.0000 0.4709; 0.8341 0.2464 0.4706; 0.6666 0.1669 0.7216; 0.8350 0.4132 0.7214; 0.6677 0.4951 0.9613; 0.8366 0.7525 0.9612; 0.8391 0.9241 0.2169; 0.6705 0.4953 0.4782; 0.8369 0.7538 0.4792; 0.6686 0.6653 0.7214; 0.8342 0.9195 0.7223", "Nd": "0.3326 0.0010 0.4689; 0.6674 0.6656 0.2198", "N": "0.0038 0.0047 0.2128; 0.1655 0.2542 0.2137; 0.0038 0.1663 0.4732; 0.1630 0.4231 0.4647; 0.0015 0.0012 0.7255; 0.1649 0.2536 0.7248; 0.0004 0.1678 0.9653; 0.1670 0.4195 0.9737; 0.9962 0.5003 0.2155; 0.1660 0.7467 0.2132; 0.9962 0.6619 0.4759; 0.1432 0.9023 0.4659; 0.9996 0.4988 0.7233; 0.1656 0.7489 0.7248; 0.9984 0.6655 0.9632; 0.1654 0.9144 0.9715; 0.3294 0.0043 0.2049; 0.4975 0.2459 0.2138; 0.3322 0.1934 0.4738; 0.5025 0.4207 0.4748; 0.3313 0.0006 0.7318; 0.5020 0.2499 0.7247; 0.3319 0.1693 0.9640; 0.4980 0.4168 0.9639; 0.3358 0.5006 0.2233; 0.4764 0.7620 0.2146; 0.3324 0.6673 0.4769; 0.5236 0.9046 0.4741; 0.3323 0.4987 0.7154; 0.4995 0.7490 0.7254; 0.3325 0.6644 0.9617; 0.5004 0.9176 0.9632; 0.6676 0.9993 0.2118; 0.8370 0.2436 0.2239; 0.6643 0.1660 0.4654; 0.8345 0.4125 0.4750; 0.6675 0.0022 0.7269; 0.8330 0.2471 0.7150; 0.6677 0.1679 0.9732; 0.8351 0.4130 0.9639; 0.6678 0.4732 0.2148; 0.8568 0.7644 0.2228; 0.6706 0.6623 0.4838; 0.8340 0.9199 0.4754; 0.6681 0.4973 0.7247; 0.8346 0.7522 0.7172; 0.6687 0.6660 0.9569; 0.8344 0.9177 0.9638"}}, "run_times": ["one route's r²SCAN+rVV10 relaxations and elastic bands in our DFT code, with starts and steps from PET-MAD (96 atoms): 738 s on 8 vCPUs (Intel Xeon).", "a search for paths with PET-MAD, and its r²SCAN+rVV10 saddles in our DFT code, 2 runs (96 atoms): 4,262 to 4,587 s each on 16 vCPUs (AMD EPYC, Intel Xeon).", "r²SCAN+rVV10 single points in our DFT code, with a search for lower electronic states and Bader charges (96 atoms): 1,048 s on 8 vCPUs (Intel Xeon).", "the phases, bands and saddle relaxed again in r²SCAN, in our DFT code, with steps from PET-MAD (96 atoms): 709 s on 8 vCPUs (Intel Xeon).", "r²SCAN single points in our DFT code, with a search for lower electronic states (96 atoms): 479 s on 8 vCPUs (Intel Xeon).", "the phases, bands and saddle relaxed again in PBEsol, in our DFT code, with steps from PET-MAD (96 atoms): 406 s on 8 vCPUs (Intel Xeon).", "PBEsol single points in our DFT code, with a search for lower electronic states (96 atoms): 662 s on 8 vCPUs (Intel Xeon).", "the phases, bands and saddle relaxed again in LDA, in our DFT code, with steps from PET-MAD (96 atoms): 868 s on 8 vCPUs (Intel Xeon).", "LDA single points in our DFT code, with a search for lower electronic states (96 atoms): 241 s on 8 vCPUs (AMD EPYC).", "HSE06 single points in our DFT code, with a search for lower electronic states (96 atoms): 2,851 s on 16 vCPUs (Intel Xeon).", "r²SCAN+rVV10 single points in our DFT code, with a search for lower electronic states and Berry phases (96 atoms): 1,036 s on 8 vCPUs (Intel Xeon).", "r²SCAN single points in our DFT code, with a search for lower electronic states and Berry phases (96 atoms): 923 s on 8 vCPUs (Intel Xeon).", "PBEsol single points in our DFT code, with a search for lower electronic states and Berry phases (96 atoms): 1,069 s on 8 vCPUs (Intel Xeon).", "LDA single points in our DFT code, with a search for lower electronic states and Berry phases (96 atoms): 291 s on 8 vCPUs (Intel Xeon)."]}